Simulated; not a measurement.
{"material": "amorphous ErPrO₃ on AlGaAs₂", "family": "amorphous insulators on silicon, germanium and other cubic channels", "design": {"channel": "AlGaAs2", "host": "Pr", "guest": "Er", "share": 0.5, "nitrogen": 0}, "what": "one periodic stack of amorphous ErPrO₃ and AlGaAs₂(001), with two interfaces", "formula": "Al24Er24Ga24Pr24As40O84", "method": "A stack is periodic, with two abrupt interfaces on AlGaAs₂(001), and has no native oxide, interlayer, hydrogen or fixed charge. Both of the channel's faces end in Al and Ga. The insulator has just enough extra anions to take the electrons of the faces' cut bonds. The channel is an unstrained, ordered cell of eight atoms, and not a random alloy. The insulator was melted and quenched between the faces by the learned potential PET-MAD, with every mass set to 25 u, under restraints that keep the channel whole, its back bonds free of anions, the anions apart and the film unpolarised. Then r²SCAN relaxed it for up to about eight steps at one k-point, with the channel's inner planes held, and lined up the two sides by the potentials at their atoms. The insulator's edges are medians over 6 cells of the glass alone, which PET-MAD quenched and r²SCAN relaxed. They are from PBE0 with 1/ε∞ of exact exchange, in one snapshot of PET-MAD's zero-point and 300 K vibrations. The channel's edges are HSE06's at r²SCAN's lattice, with the valence edge raised as spin–orbit coupling raises r²SCAN's. The code is our DFT code, but for the channel's lattice and spin–orbit shift and the glass's ε∞, which are VASP's.", "check_against_measurements": {"summary": "This method failed its check, against internal photoemission from one group on 12 channels and photoemission from seven groups on silicon. Between channels, a change in the insulator's conduction edge over the channel's valence edge was 0.68 eV off (root mean square), where 0.5 was allowed and predicting no change gives 0.70. A change of insulator was 0.69 eV off for electrons, against 0.64, and 0.87 for holes, against 0.92. Without silica, both were about twice as far off as predicting no change. Against internal photoemission, the conduction edges of insulators other than silica lay 0.5 eV too low on silicon, on average, and 0.5 eV too high on germanium. Barriers for holes were 0.7 eV too high on average, and Al₂O₃'s and HfO₂'s on silicon 0.9 to 2.3 eV too high. Nine of the alloy channels weren't compared, SiGe among them. The channel's gap, which the barrier for electrons subtracts, is unchecked, as are the density, the permittivity and the bonds.", "properties": {}}, "known_limit": "Where our DFT code holds a lanthanide's 4f shell in the core, it uses pslibrary's PAW files with an added f projector. That projector was set by agreement with VASP, so a repeat in VASP isn't wholly independent.", "caveats": ["The potential feels no long-range field, and it sets where the ions near the interface end up, and so the interface's dipole. Melting eight pairs again in r²SCAN moved their mean barriers by up to 0.7 eV, and the standard errors leave that out.", "A stack has a gap if r²SCAN gives it over 0.3 eV at its one k-point. The others are averaged in, and the mean is unsound if they are the majority.", "The learned potential treated Er as Y. DFT has Er with its 4f shell in the core, so the edges leave out any 4f levels.", "The learned potential treated Pr as La. DFT has Pr with its 4f shell in the core, so the edges leave out any 4f levels.", "By our own rule, a cell is partly crystallised if its cations' strongest Bragg peak is over half a perfect crystal's. Glassy ones have 0.15 to 0.4 of it, and some lie between.", "The hybrid's gaps of these glasses can miss those of real films by about 2 eV either way. Silica's is 9.9 eV against a measured 8.9 (Afanas'ev and Stesmans, 2000)."], "this_stack": {"electron_barrier_ev": 0.956, "hole_barrier_ev": 2.5, "r2scan_gap_at_one_k_point_ev": 1.655}, "mean_of_all_stacks": {"electron_barrier_ev": 1.055, "hole_barrier_ev": 2.4, "percent_with_a_gap": 100.0}, "partly_crystallised": false, "strongest_bragg_peak_of_the_cations": 0.291, "mean_atom_of_the_channel_faces": {"bonds_to_insulator_anions": 2.125, "bonds_to_insulator_cations": 0.0, "bonds_along_the_face": 0.0, "share_with_under_four_bonds": 0.0}, "largest_force_left_ev_angstrom": 0.422, "quench_ps": 13.8, "structure_from_learned_potential": {"lattice_angstrom": [[11.347, 0.0, 0.0], [0.0, 11.347, 0.0], [0.0, 0.0, 32.217]], "sites_fractional": [["Al", 0.0317, 0.052, 0.4366], ["Ga", 0.2659, 0.2486, 0.4363], ["Al", 0.0136, 0.534, 0.4371], ["Ga", 0.2421, 0.7376, 0.4319], ["Al", 0.5627, 0.0212, 0.4498], ["Ga", 0.7336, 0.2542, 0.4591], ["Al", 0.5362, 0.5393, 0.447], ["Ga", 0.7464, 0.7319, 0.4415], ["As", 0.1337, 0.3845, 0.3985], ["As", 0.4009, 0.1198, 0.3997], ["As", 0.1267, 0.8881, 0.3948], ["As", 0.3916, 0.6297, 0.3956], ["As", 0.6293, 0.3804, 0.4027], ["As", 0.8728, 0.1456, 0.3996], ["As", 0.6379, 0.8788, 0.3994], ["As", 0.8746, 0.629, 0.3924], ["Al", 0.0033, 0.2551, 0.3538], ["Ga", 0.2609, 0.0076, 0.3519], ["Al", 0.0026, 0.7564, 0.351], ["Ga", 0.2579, 0.5059, 0.3525], ["Al", 0.5092, 0.2577, 0.3541], ["Ga", 0.7605, 0.0077, 0.3544], ["Al", 0.508, 0.7603, 0.3525], ["Ga", 0.7474, 0.4954, 0.3527], ["As", 0.1246, 0.125, 0.3082], ["As", 0.3754, 0.375, 0.3082], ["As", 0.1246, 0.625, 0.3082], ["As", 0.3754, 0.875, 0.3082], ["As", 0.6246, 0.125, 0.3082], ["As", 0.8754, 0.375, 0.3082], ["As", 0.6246, 0.625, 0.3082], ["As", 0.8754, 0.875, 0.3082], ["Al", 0.0, 0.0, 0.2642], ["Ga", 0.25, 0.25, 0.2642], ["Al", 0.0, 0.5, 0.2642], ["Ga", 0.25, 0.75, 0.2642], ["Al", 0.5, 0.0, 0.2642], ["Ga", 0.75, 0.25, 0.2642], ["Al", 0.5, 0.5, 0.2642], ["Ga", 0.75, 0.75, 0.2642], ["As", 0.1246, 0.375, 0.2201], ["As", 0.3754, 0.125, 0.2201], ["As", 0.1246, 0.875, 0.2201], ["As", 0.3754, 0.625, 0.2201], ["As", 0.6246, 0.375, 0.2201], ["As", 0.8754, 0.125, 0.2201], ["As", 0.6246, 0.875, 0.2201], ["As", 0.8754, 0.625, 0.2201], ["Al", 0.0, 0.25, 0.1761], ["Ga", 0.25, 0.0, 0.1761], ["Al", 0.0, 0.75, 0.1761], ["Ga", 0.25, 0.5, 0.1761], ["Al", 0.5, 0.25, 0.1761], ["Ga", 0.75, 0.0, 0.1761], ["Al", 0.5, 0.75, 0.1761], ["Ga", 0.75, 0.5, 0.1761], ["As", 0.1246, 0.125, 0.1321], ["As", 0.3754, 0.375, 0.1321], ["As", 0.1246, 0.625, 0.1321], ["As", 0.3754, 0.875, 0.1321], ["As", 0.6246, 0.125, 0.1321], ["As", 0.8754, 0.375, 0.1321], ["As", 0.6246, 0.625, 0.1321], ["As", 0.8754, 0.875, 0.1321], ["Al", 0.0009, 0.9985, 0.0894], ["Ga", 0.2551, 0.2443, 0.0878], ["Al", 0.0035, 0.4982, 0.0868], ["Ga", 0.2506, 0.7482, 0.0878], ["Al", 0.4956, 0.0015, 0.0875], ["Ga", 0.745, 0.2532, 0.0872], ["Al", 0.5052, 0.4913, 0.0873], ["Ga", 0.753, 0.746, 0.0881], ["As", 0.1237, 0.3648, 0.0425], ["As", 0.3886, 0.1355, 0.042], ["As", 0.1174, 0.8715, 0.0434], ["As", 0.3803, 0.616, 0.0425], ["As", 0.6128, 0.3594, 0.0392], ["As", 0.8798, 0.1278, 0.0464], ["As", 0.6171, 0.8642, 0.0437], ["As", 0.8795, 0.6235, 0.0417], ["Al", 0.02, 0.2172, 0.9978], ["Ga", 0.2348, 0.0263, 0.0073], ["Al", 0.9661, 0.7774, 0.9952], ["Ga", 0.2751, 0.4605, 0.0008], ["Al", 0.495, 0.2855, 0.9703], ["Ga", 0.7615, 0.9898, 0.0092], ["Al", 0.5379, 0.7006, 0.9967], ["Ga", 0.7362, 0.4997, 0.0043], ["O", 0.9073, 0.5208, 0.6813], ["Pr", 0.1241, 0.9149, 0.6029], ["Er", 0.7285, 0.7486, 0.5481], ["O", 0.2541, 0.803, 0.486], ["Er", 0.523, 0.9702, 0.5578], ["Er", 0.6631, 0.5022, 0.9067], ["O", 0.8331, 0.7759, 0.489], ["O", 0.7162, 0.9503, 0.5503], ["O", 0.1649, 0.8513, 0.8058], ["Er", 0.7858, 0.212, 0.9232], ["Pr", 0.1411, 0.1841, 0.9058], ["O", 0.0521, 0.2521, 0.6905], ["O", 0.0367, 0.6146, 0.8309], ["O", 0.2453, 0.7962, 0.731], ["O", 0.69, 0.0499, 0.9621], ["O", 0.8688, 0.2538, 0.8593], ["O", 0.0838, 0.7033, 0.636], ["O", 0.6384, 0.637, 0.4681], ["O", 0.3244, 0.2821, 0.8677], ["Pr", 0.0919, 0.8089, 0.8699], ["Er", 0.7983, 0.8809, 0.736], ["O", 0.421, 0.5857, 0.7529], ["Pr", 0.3604, 0.6457, 0.5309], ["Er", 0.9114, 0.7141, 0.6706], ["O", 0.4671, 0.7734, 0.9566], ["O", 0.4505, 0.4905, 0.5695], ["O", 0.6867, 0.2856, 0.7279], ["Pr", 0.7673, 0.8717, 0.9149], ["Pr", 0.4716, 0.47, 0.8104], ["O", 0.1626, 0.1009, 0.6309], ["Pr", 0.8288, 0.6625, 0.8247], ["O", 0.5849, 0.0083, 0.6213], ["O", 0.6347, 0.6013, 0.9751], ["O", 0.7101, 0.814, 0.7905], ["Er", 0.4725, 0.7385, 0.8847], ["O", 0.9387, 0.0575, 0.5788], ["Pr", 0.5435, 0.1367, 0.7451], ["O", 0.1344, 0.1288, 0.9808], ["O", 0.9546, 0.4956, 0.4853], ["O", 0.9284, 0.0148, 0.7676], ["Er", 0.5645, 0.5764, 0.6106], ["O", 0.1447, 0.1446, 0.4537], ["Pr", 0.7952, 0.9745, 0.6245], ["Pr", 0.4745, 0.903, 0.6681], ["Er", 0.2387, 0.1574, 0.6874], ["O", 0.4265, 0.6405, 0.6568], ["O", 0.1967, 0.5388, 0.9579], ["Er", 0.0377, 0.6029, 0.5804], ["O", 0.8893, 0.8399, 0.858], ["O", 0.6509, 0.3552, 0.4981], ["O", 0.3309, 0.2919, 0.6498], ["O", 0.1158, 0.6428, 0.4504], ["O", 0.8005, 0.1918, 0.6428], ["O", 0.4303, 0.5112, 0.4849], ["O", 0.108, 0.3995, 0.892], ["Pr", 0.8543, 0.1667, 0.7159], ["Pr", 0.3938, 0.4498, 0.6955], ["O", 0.9629, 0.2579, 0.9495], ["O", 0.8597, 0.2468, 0.501], ["Er", 0.0133, 0.4012, 0.832], ["O", 0.7097, 0.0277, 0.7038], ["O", 0.7641, 0.0521, 0.8802], ["O", 0.1452, 0.2469, 0.5621], ["Er", 0.2999, 0.1844, 0.5904], ["O", 0.4368, 0.0737, 0.8108], ["Er", 0.2488, 0.7021, 0.6726], ["O", 0.7214, 0.5627, 0.5657], ["O", 0.0564, 0.7728, 0.5508], ["O", 0.6764, 0.702, 0.884], ["Er", 0.4775, 0.3511, 0.5229], ["Pr", 0.5823, 0.2202, 0.6387], ["O", 0.5898, 0.4344, 0.6581], ["O", 0.4381, 0.1009, 0.683], ["O", 0.1889, 0.5411, 0.5472], ["Er", 0.0778, 0.9043, 0.7438], ["O", 0.2762, 0.7126, 0.8981], ["Er", 0.9259, 0.0699, 0.8373], ["O", 0.7098, 0.7181, 0.7051], ["Er", 0.5634, 0.7179, 0.7587], ["Er", 0.0266, 0.7872, 0.4872], ["O", 0.309, 0.0044, 0.5602], ["Er", 0.3402, 0.9143, 0.7811], ["Pr", 0.4953, 0.1889, 0.8777], ["O", 0.9423, 0.9196, 0.6787], ["O", 0.4396, 0.1571, 0.9451], ["Pr", 0.2754, 0.0086, 0.4903], ["O", 0.5387, 0.9371, 0.8964], ["O", 0.5977, 0.3512, 0.8523], ["O", 0.4751, 0.9751, 0.4907], ["O", 0.4156, 0.3136, 0.7562], ["O", 0.2239, 0.0607, 0.7482], ["O", 0.6768, 0.1031, 0.4716], ["O", 0.8409, 0.4961, 0.8697], ["Er", 0.0432, 0.4254, 0.7189], ["O", 0.4796, 0.5448, 0.8871], ["O", 0.5331, 0.7651, 0.5667], ["Pr", 0.9915, 0.2384, 0.6117], ["O", 0.9561, 0.7537, 0.7402], ["O", 0.2963, 0.9439, 0.9626], ["O", 0.4641, 0.7929, 0.8177], ["O", 0.2937, 0.5258, 0.8319], ["O", 0.0029, 0.9797, 0.4843], ["O", 0.0284, 0.7248, 0.9491], ["Pr", 0.6194, 0.9568, 0.8286], ["Pr", 0.7307, 0.4879, 0.7133], ["O", 0.1406, 0.403, 0.7784], ["O", 0.2862, 0.8741, 0.6427], ["Pr", 0.2513, 0.2319, 0.7965], ["O", 0.2009, 0.5355, 0.7057], ["O", 0.7029, 0.1194, 0.7949], ["O", 0.4909, 0.2032, 0.5727], ["O", 0.8277, 0.7681, 0.6091], ["O", 0.6127, 0.3069, 0.9338], ["O", 0.859, 0.8791, 0.9823], ["O", 0.38, 0.3885, 0.9647], ["O", 0.8036, 0.4462, 0.9553], ["Pr", 0.9873, 0.5018, 0.9352], ["Er", 0.2948, 0.4802, 0.8981], ["O", 0.9637, 0.4192, 0.5706], ["Pr", 0.1196, 0.372, 0.5122], ["Pr", 0.2498, 0.7441, 0.966], ["Er", 0.8468, 0.0573, 0.5164], ["O", 0.4997, 0.9024, 0.7402], ["O", 0.8963, 0.3971, 0.7656], ["Pr", 0.1995, 0.622, 0.781], ["Pr", 0.7448, 0.3209, 0.8075], ["Er", 0.4898, 0.9782, 0.9603], ["O", 0.056, 0.0128, 0.8846], ["Er", 0.8115, 0.4342, 0.5258], ["O", 0.3174, 0.2711, 0.4917], ["O", 0.0827, 0.2055, 0.8325], ["O", 0.6633, 0.5483, 0.7828]]}, "structure_after_r2scan": {"lattice_angstrom": [[11.347, 0.0, 0.0], [0.0, 11.347, 0.0], [0.0, 0.0, 32.217]], "sites_fractional": [["Al", 0.0275, 0.0489, 0.4383], ["Ga", 0.2601, 0.2469, 0.4377], ["Al", 0.009, 0.5302, 0.4398], ["Ga", 0.2292, 0.7432, 0.4344], ["Al", 0.5494, 0.0213, 0.4497], ["Ga", 0.7205, 0.2513, 0.4633], ["Al", 0.5256, 0.5396, 0.4467], ["Ga", 0.7434, 0.7285, 0.4427], ["As", 0.1312, 0.3838, 0.3994], ["As", 0.3959, 0.1217, 0.3995], ["As", 0.1197, 0.8885, 0.3945], ["As", 0.3822, 0.6351, 0.3972], ["As", 0.6244, 0.3788, 0.404], ["As", 0.87, 0.146, 0.4008], ["As", 0.6356, 0.8785, 0.4005], ["As", 0.8723, 0.6258, 0.3935], ["Al", 0.0016, 0.2536, 0.3547], ["Ga", 0.2588, 0.0057, 0.3528], ["Al", 0.9994, 0.7535, 0.3517], ["Ga", 0.2562, 0.5057, 0.3536], ["Al", 0.5074, 0.2568, 0.3545], ["Ga", 0.7597, 0.0074, 0.3556], ["Al", 0.506, 0.7597, 0.3536], ["Ga", 0.7455, 0.4933, 0.3537], ["As", 0.1246, 0.125, 0.3082], ["As", 0.3754, 0.375, 0.3082], ["As", 0.1246, 0.625, 0.3082], ["As", 0.3754, 0.875, 0.3082], ["As", 0.6246, 0.125, 0.3082], ["As", 0.8754, 0.375, 0.3082], ["As", 0.6246, 0.625, 0.3082], ["As", 0.8754, 0.875, 0.3082], ["Al", 0.0, 0.0, 0.2642], ["Ga", 0.25, 0.25, 0.2642], ["Al", 0.0, 0.5, 0.2642], ["Ga", 0.25, 0.75, 0.2642], ["Al", 0.5, 0.0, 0.2642], ["Ga", 0.75, 0.25, 0.2642], ["Al", 0.5, 0.5, 0.2642], ["Ga", 0.75, 0.75, 0.2642], ["As", 0.1246, 0.375, 0.2201], ["As", 0.3754, 0.125, 0.2201], ["As", 0.1246, 0.875, 0.2201], ["As", 0.3754, 0.625, 0.2201], ["As", 0.6246, 0.375, 0.2201], ["As", 0.8754, 0.125, 0.2201], ["As", 0.6246, 0.875, 0.2201], ["As", 0.8754, 0.625, 0.2201], ["Al", 0.0, 0.25, 0.1761], ["Ga", 0.25, 0.0, 0.1761], ["Al", 0.0, 0.75, 0.1761], ["Ga", 0.25, 0.5, 0.1761], ["Al", 0.5, 0.25, 0.1761], ["Ga", 0.75, 0.0, 0.1761], ["Al", 0.5, 0.75, 0.1761], ["Ga", 0.75, 0.5, 0.1761], ["As", 0.1246, 0.125, 0.1321], ["As", 0.3754, 0.375, 0.1321], ["As", 0.1246, 0.625, 0.1321], ["As", 0.3754, 0.875, 0.1321], ["As", 0.6246, 0.125, 0.1321], ["As", 0.8754, 0.375, 0.1321], ["As", 0.6246, 0.625, 0.1321], ["As", 0.8754, 0.875, 0.1321], ["Al", 0.0029, 0.9963, 0.0889], ["Ga", 0.2552, 0.2439, 0.0876], ["Al", 0.0042, 0.4983, 0.0863], ["Ga", 0.2498, 0.7488, 0.0874], ["Al", 0.4945, 0.0023, 0.0869], ["Ga", 0.7458, 0.2521, 0.0867], ["Al", 0.5079, 0.49, 0.0861], ["Ga", 0.7518, 0.7476, 0.088], ["As", 0.1257, 0.3686, 0.0393], ["As", 0.3891, 0.1387, 0.0421], ["As", 0.1204, 0.8724, 0.0411], ["As", 0.3824, 0.6185, 0.0424], ["As", 0.6206, 0.3618, 0.0359], ["As", 0.8782, 0.1225, 0.0464], ["As", 0.6167, 0.865, 0.0421], ["As", 0.8809, 0.6276, 0.0417], ["Al", 0.0157, 0.2126, 0.9983], ["Ga", 0.239, 0.0306, 0.0051], ["Al", 0.9679, 0.7775, 0.9937], ["Ga", 0.292, 0.4619, 0.9993], ["Al", 0.512, 0.2928, 0.9658], ["Ga", 0.7652, 0.985, 0.006], ["Al", 0.5339, 0.7038, 0.9952], ["Ga", 0.7391, 0.5112, 0.0007], ["O", 0.8896, 0.5204, 0.6807], ["Pr", 0.0775, 0.903, 0.6144], ["Er", 0.7287, 0.7427, 0.5502], ["O", 0.2369, 0.8118, 0.4887], ["Er", 0.517, 0.9516, 0.5564], ["Er", 0.666, 0.5193, 0.9046], ["O", 0.8303, 0.7644, 0.4911], ["O", 0.7096, 0.9419, 0.5502], ["O", 0.151, 0.8483, 0.8061], ["Er", 0.779, 0.2036, 0.9204], ["Pr", 0.1168, 0.1826, 0.9053], ["O", 0.0269, 0.2498, 0.6918], ["O", 0.0184, 0.6159, 0.8336], ["O", 0.2266, 0.7918, 0.7331], ["O", 0.6976, 0.0472, 0.9581], ["O", 0.8583, 0.2546, 0.8606], ["O", 0.0679, 0.6908, 0.6396], ["O", 0.6298, 0.6363, 0.4663], ["O", 0.2969, 0.2672, 0.8758], ["Pr", 0.0775, 0.801, 0.869], ["Er", 0.7886, 0.8841, 0.7335], ["O", 0.4009, 0.5939, 0.7513], ["Pr", 0.3518, 0.6475, 0.5297], ["Er", 0.8901, 0.7085, 0.6717], ["O", 0.466, 0.7743, 0.9539], ["O", 0.4394, 0.5033, 0.5695], ["O", 0.6402, 0.2754, 0.7142], ["Pr", 0.762, 0.8756, 0.9103], ["Pr", 0.4693, 0.4914, 0.8087], ["O", 0.1456, 0.0934, 0.6364], ["Pr", 0.8154, 0.6711, 0.8175], ["O", 0.5679, 0.0095, 0.6179], ["O", 0.6277, 0.6034, 0.9729], ["O", 0.692, 0.8167, 0.7846], ["Er", 0.4652, 0.7455, 0.8818], ["O", 0.9272, 0.049, 0.5804], ["Pr", 0.5079, 0.1438, 0.7445], ["O", 0.131, 0.1283, 0.9795], ["O", 0.9488, 0.4789, 0.4862], ["O", 0.9157, 0.0136, 0.7657], ["Er", 0.5501, 0.5846, 0.6104], ["O", 0.1399, 0.142, 0.456], ["Pr", 0.7729, 0.9734, 0.6253], ["Pr", 0.4447, 0.9171, 0.6651], ["Er", 0.2084, 0.1642, 0.6921], ["O", 0.4114, 0.6475, 0.6568], ["O", 0.219, 0.5419, 0.9556], ["Er", 0.0333, 0.5943, 0.5834], ["O", 0.8766, 0.844, 0.8524], ["O", 0.6413, 0.354, 0.5016], ["O", 0.2763, 0.3059, 0.6547], ["O", 0.1058, 0.6439, 0.4538], ["O", 0.7925, 0.1904, 0.6412], ["O", 0.4214, 0.511, 0.485], ["O", 0.0951, 0.4084, 0.8952], ["Pr", 0.8279, 0.1709, 0.7165], ["Pr", 0.3746, 0.4482, 0.6933], ["O", 0.9498, 0.257, 0.9514], ["O", 0.8448, 0.2389, 0.5059], ["Er", 0.9892, 0.4149, 0.8402], ["O", 0.6988, 0.0152, 0.697], ["O", 0.7517, 0.0539, 0.8738], ["O", 0.1499, 0.2275, 0.5635], ["Er", 0.2961, 0.1767, 0.5997], ["O", 0.4278, 0.0664, 0.8119], ["Er", 0.2345, 0.6994, 0.6755], ["O", 0.7154, 0.5584, 0.5667], ["O", 0.0337, 0.7654, 0.5556], ["O", 0.6698, 0.7065, 0.8811], ["Er", 0.4664, 0.3576, 0.5264], ["Pr", 0.584, 0.2238, 0.6411], ["O", 0.5674, 0.4414, 0.6554], ["O", 0.4126, 0.1164, 0.6776], ["O", 0.1812, 0.5419, 0.5485], ["Er", 0.0666, 0.8998, 0.7467], ["O", 0.2715, 0.7284, 0.8933], ["Er", 0.9195, 0.0688, 0.8349], ["O", 0.7016, 0.72, 0.7025], ["Er", 0.5476, 0.7252, 0.7515], ["Er", 0.022, 0.7866, 0.4921], ["O", 0.3264, 0.0081, 0.5658], ["Er", 0.3242, 0.9141, 0.7814], ["Pr", 0.474, 0.1764, 0.8746], ["O", 0.9384, 0.9075, 0.6746], ["O", 0.4637, 0.1572, 0.9461], ["Pr", 0.2647, 0.0187, 0.4996], ["O", 0.5347, 0.9375, 0.8939], ["O", 0.552, 0.3251, 0.8372], ["O", 0.4618, 0.9765, 0.4909], ["O", 0.3836, 0.3168, 0.7525], ["O", 0.2144, 0.0592, 0.751], ["O", 0.6671, 0.0981, 0.4721], ["O", 0.7982, 0.4869, 0.8531], ["Er", 0.0167, 0.4229, 0.7176], ["O", 0.474, 0.5481, 0.8823], ["O", 0.5285, 0.7588, 0.5655], ["Pr", 0.9888, 0.2273, 0.6133], ["O", 0.939, 0.7545, 0.7423], ["O", 0.3049, 0.9526, 0.9605], ["O", 0.4553, 0.7883, 0.8149], ["O", 0.2756, 0.4807, 0.8292], ["O", 0.9926, 0.9759, 0.4855], ["O", 0.0349, 0.7152, 0.9496], ["Pr", 0.6119, 0.9604, 0.8237], ["Pr", 0.7092, 0.4801, 0.7097], ["O", 0.0885, 0.4163, 0.7809], ["O", 0.2579, 0.8668, 0.6452], ["Pr", 0.232, 0.2711, 0.802], ["O", 0.1791, 0.5342, 0.7097], ["O", 0.689, 0.1224, 0.7861], ["O", 0.4702, 0.2378, 0.5798], ["O", 0.8116, 0.767, 0.6115], ["O", 0.6238, 0.3187, 0.927], ["O", 0.8587, 0.8732, 0.9775], ["O", 0.3924, 0.3903, 0.9613], ["O", 0.8112, 0.483, 0.9494], ["Pr", 0.0105, 0.4957, 0.9504], ["Er", 0.2974, 0.4629, 0.8972], ["O", 0.9623, 0.4109, 0.572], ["Pr", 0.1177, 0.3669, 0.5166], ["Pr", 0.2533, 0.7499, 0.9626], ["Er", 0.8396, 0.0514, 0.5187], ["O", 0.4749, 0.9069, 0.7371], ["O", 0.8512, 0.3655, 0.7507], ["Pr", 0.1854, 0.6128, 0.7799], ["Pr", 0.7317, 0.3192, 0.809], ["Er", 0.4955, 0.9775, 0.958], ["O", 0.0348, 0.0085, 0.8843], ["Er", 0.8079, 0.4266, 0.5284], ["O", 0.3117, 0.275, 0.4923], ["O", 0.0644, 0.2084, 0.8337], ["O", 0.6501, 0.5562, 0.7758]]}, "definitions": "The barrier for holes is the channel's valence edge less the insulator's, and that for electrons is the insulator's conduction edge less the channel's. By our own rule, the glass's valence edge passes over one filled level for every 20 anions, which in oxides usually puts it 0.2 to 0.7 eV under the highest, and with nitrogen can put it further. Its conduction edge passes over up to as many empty levels that are spread over fewer than ten atoms.", "run_times": ["r²SCAN and HSE06 on the channel's crystal in our DFT code (8 atoms): 41 s on 16 vCPUs (AMD EPYC).", "melt, quench and vibrations of the glass with PET-MAD, 6 runs (95 atoms): 761 to 2,011 s each on 4 vCPUs (AMD EPYC, Intel Xeon).", "r²SCAN relaxation of the glass in our DFT code, 6 runs (95 atoms): 134 to 705 s each on 16 vCPUs (AMD EPYC, Intel Xeon).", "levels of the glass in our DFT code, once with HSE06 and twice with dielectric-dependent PBE0, 6 runs (95 atoms): 256 to 646 s each on 16 vCPUs (AMD EPYC, Intel Xeon).", "melt and quench of the insulator on the channel with PET-MAD, 10 runs (220 atoms): 600 to 1,286 s each on 16 vCPUs (AMD EPYC, Intel Xeon).", "r²SCAN relaxation of the stack in our DFT code, 10 runs (220 atoms): 329 to 765 s each on 16 vCPUs (AMD EPYC, Intel Xeon)."]}